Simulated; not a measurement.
{"formula": "TlRe6Se8Cl3", "space_group": "P-1", "property": "Bader charges", "method": {"name": "r²SCAN, with Bader's analysis of the density", "program": "our DFT code", "known_error": "In our tests on over 100 crystals, our DFT code's and VASP's mean charges of an element differed by 0.01 e in the median, and by about 0.3 e at most, in perchlorates, where our DFT code's match a calculation with all the electrons."}, "notes": ["Sites are numbered by element in the order of the structure's list, and are given only where an element's atoms differ by 0.05 e or more.", "A Bader charge is not an oxidation state: in a salt it's usually smaller, and in an alloy it also counts how the atoms share the space.", "Our own script averages the atoms' charges, and gives any maximum of the density on a bond between two like atoms of a non-metal or metalloid to those atoms.", "The values leave out spin–orbit coupling.", "The remaining notes are on the crystal's structure and ground state.", "The gap in r²SCAN is typically 20 to 30% too narrow, by our tests."], "structure": {"cell": {"a": 9.093, "b": 9.108, "c": 11.182, "alpha": 90.56, "beta": 109.67, "gamma": 94.63}, "sites": [["Tl", "2i", 0.0461, 0.3579, 0.1427], ["Re", "2i", 0.1406, 0.0506, 0.6503], ["Re", "2i", 0.3004, 0.2581, 0.815], ["Re", "2i", 0.3026, 0.2617, 0.5817], ["Re", "2i", 0.3907, 0.992, 0.8366], ["Re", "2i", 0.3926, 0.9916, 0.6035], ["Re", "2i", 0.4426, 0.8006, 0.2318], ["Se", "2i", 0.0626, 0.3111, 0.6329], ["Se", "2i", 0.1437, 0.0474, 0.8765], ["Se", "2i", 0.1559, 0.0557, 0.4207], ["Se", "2i", 0.2316, 0.7943, 0.6747], ["Se", "2i", 0.3693, 0.0635, 0.2139], ["Se", "2i", 0.4462, 0.7872, 0.4585], ["Se", "2i", 0.4486, 0.7879, 0.0078], ["Se", "2i", 0.463, 0.455, 0.7457], ["Cl", "2i", 0.17, 0.7029, 0.1569], ["Cl", "2i", 0.2372, 0.4327, 0.9519], ["Cl", "2i", 0.2478, 0.4404, 0.4202]], "relaxed_in": "r²SCAN", "starting_structure": "a calculated one from the Materials Project"}, "values": {"mean_charges_e": {"Tl": 0.76, "Re": 0.79, "Se": -0.46, "Cl": -0.61}, "charges_of_unlike_sites_e": {"Re1": 0.71, "Re2": 0.87, "Re3": 0.87, "Re4": 0.71, "Re5": 0.7, "Re6": 0.86, "Se1": -0.39, "Se2": -0.46, "Se3": -0.54, "Se4": -0.45, "Se5": -0.46, "Se6": -0.48, "Se7": -0.5, "Se8": -0.4}, "mean_basin_volumes_Å3": {"Tl": 33.3, "Re": 14.1, "Se": 28.7, "Cl": 28.9}}, "ground_state": {"method": "r²SCAN", "program": "our DFT code", "energy_above_hull_meV_per_atom": 0, "magnetic_order": "none"}, "run_times": {"this_property": ["Our DFT code, r²SCAN single point with Bader charges (36 atoms, 48 k-points): 2.5 min on 16 vCPUs (Intel Xeon)."]}}